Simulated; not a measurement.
{"material": "amorphous SiO₂/largely crystalline HfO₂ with an oxide layer of Y, at 3.6×10¹⁴ cations/cm²", "family": "thinner and thicker dipole layers between amorphous silica and largely crystalline hafnia", "design": {"dopant": "Y", "codopant": null, "share": 50, "cations": 4}, "added_cations_1e14_per_cm2": {"Y": 3.63}, "method": "Learned potentials made this structure. NEP89 quenched the two films, and PET-MAD relaxed them, and then, with every mass set to 25 u, melted the middle of the stack at 5000 K, held it at 3200 K for 4.5 ps, cooled it to 1400 K in 9 ps and then to 100 K, and relaxed it. r²SCAN at 500 eV (PAW, Γ point, dipole correction) then relaxed it for up to 12 steps, towards 0.12 eV/Å. Atoms tagged 0 stayed where the potentials put them, and those tagged 2 moved as one body. The undoped stacks' and crystalline oxides' values were calculated beforehand in the DFT code, with the same PAW files. A threshold shift is the vacuum step of a blank, which is the same stack with a layer of HfO₂, less this stack's. The blank's layer has as many cations as this one. What HSE06 adds to the blank is taken from a blank with eight. No cell was tested for whether bonds still join the silica to the hafnia.", "check_against_measurements": "At this dose the method failed its check. With La, Al and Y, mean shifts from the blank were 0.165 V off, where predicting no shift gives 0.166, though the three came out in the measured order. From the stack with no layer, which wasn't the check's zero, they were 0.05 V off. The measured values were interpolated or scaled from other doses, and the other elements and quantities are unchecked at this one. Measured with Y alone, in other stacks: −0.14 V for 0.1 nm of its oxide, and −0.22 V for 0.7 nm (Zheng et al., IEEE Transactions on Electron Devices, 2022).", "limits": "There is no silicon channel, gate metal or fixed charge, and the layer was put at the interface by hand. The potentials have no explicit long-range electrostatics. PET-MAD's energies favour large dipoles more than r²SCAN's do, so it probably exaggerates differences between layers. The slab's free faces can set its gap. The melt's height is fixed by an assumed volume for each oxide, which the added thickness mostly repeats.", "note": "This is one small glass. Its step scatters from glass to glass by 0.6 to 1.2 V, depending on the layer, so only the mean of many is a prediction. A state's shares are as the DFT code divides it among the atoms, and another division would give other shares.", "zero_of_the_shifts": "The blank only adds HfO₂ to HfO₂, which should shift nothing, yet its vacuum step lies 0.21 ± 0.05 V from that of the stack with no layer, for an unknown cause. So the zero of these shifts is unsure by about that much, and those from the blank were mostly more negative than the measured ones. This layer's mean shift is negative from the blank and positive from the stack with no layer, so the calculation doesn't show which way it moves a threshold.", "threshold_shift_of_all_cells_V": {"mean": -0.165, "standard_error": 0.071, "cells": 128, "mean_from_the_stack_with_no_layer": 0.048}, "r2SCAN": {"vacuum_step_hafnia_less_silica_eV": -1.175, "slab_gap_eV": 4.511, "highest_filled_state_shares": {"O": 0.96, "Si": 0.0, "Hf": 0.04, "Y": 0.0}, "lowest_empty_state_shares": {"O": 0.39, "Si": 0.0, "Hf": 0.6, "Y": 0.0}, "threshold_shift_V": 0.092, "largest_force_left_eV_per_angstrom": 0.114, "dopants": {"Y": {"effective_coordination_number": 5.17, "oxygen_bond_angstrom": 2.272, "share_of_its_oxygens_on_Si": 0.7, "share_of_its_oxygens_on_Hf": 0.55}}, "Si_O_Si_bridges": 41, "oxygens_on_one_Si": 14, "O_O_bonds": 0}, "structure_from_the_learned_potentials": {"cell_angstrom": [10.5, 10.5, 28.0], "elements": "O O Si Si Si Si O Si O O O Si O O O O O O O O Si Si Si Si O O O O O O O Si O O O O O O Si O Si O O O Si Si Si Si O O Si Si Si O O O Si O O O O O O Si Si Si O O O O O O Hf O O O Hf O Hf O O Hf Hf O Hf O O O O Hf O Hf Hf O O O O O O O O O O O O O O O O Hf O O Hf Hf O Hf O O O O Hf Hf Hf O Hf Hf Hf Hf O O O O O O Hf O O O O Hf Hf O O Hf O O O O O Y Y Y Y O", "tags": "0100001111100111010100100100001000100110110110111110111110110001001100001121112222212221222111221122212121111112122221121212122112112221121121211111111111", "positions_angstrom": [[1.488, 1.186, 7.058], [3.791, 1.597, 9.928], [5.208, 3.607, 6.402], [2.001, 6.512, 8.623], [0.108, 1.765, 7.752], [2.524, 10.424, 6.832], [1.308, 10.316, 10.842], [7.246, 5.548, 15.467], [4.462, 1.912, 14.604], [5.599, 1.825, 11.927], [8.675, 2.464, 14.236], [10.142, 4.735, 8.052], [2.964, 9.984, 8.351], [6.2, 6.574, 14.882], [4.067, 9.681, 10.538], [3.933, 8.543, 16.992], [0.076, 7.246, 5.258], [8.016, 6.0, 11.187], [6.92, 10.474, 6.27], [3.118, 0.8, 12.353], [5.449, 0.636, 6.604], [6.545, 5.991, 6.543], [4.317, 4.762, 11.82], [3.738, 6.014, 6.267], [5.057, 3.62, 8.018], [8.636, 3.584, 11.881], [7.717, 6.801, 5.788], [5.443, 2.107, 5.925], [2.614, 6.814, 5.434], [1.752, 9.341, 5.9], [2.275, 7.037, 10.119], [5.653, 4.68, 9.081], [9.348, 0.839, 7.243], [1.266, 7.563, 7.626], [10.495, 1.751, 12.102], [9.539, 5.99, 7.232], [3.376, 6.123, 7.852], [3.476, 6.083, 12.345], [8.208, 4.524, 10.592], [9.103, 8.836, 6.373], [2.743, 9.922, 11.507], [0.292, 1.754, 9.368], [10.342, 3.314, 7.272], [5.677, 8.051, 18.756], [9.639, 2.879, 12.961], [9.23, 7.217, 6.187], [4.084, 1.883, 11.503], [4.256, 0.486, 15.362], [4.576, 5.068, 10.239], [9.25, 4.436, 9.372], [0.072, 0.861, 10.712], [4.172, 0.146, 9.229], [2.201, 7.012, 11.746], [0.273, 3.682, 13.821], [6.814, 3.971, 9.992], [8.799, 5.304, 15.017], [8.517, 7.499, 11.557], [7.96, 9.428, 8.467], [9.146, 0.144, 10.502], [2.574, 8.529, 12.286], [6.523, 4.466, 5.976], [3.907, 4.44, 5.839], [3.986, 0.092, 6.084], [8.488, 9.25, 9.99], [1.427, 7.761, 6.01], [8.323, 10.082, 7.041], [5.464, 4.575, 12.905], [3.386, 3.35, 11.948], [5.176, 6.732, 6.076], [1.083, 5.178, 8.663], [6.45, 5.825, 8.194], [5.37, 0.556, 8.224], [7.636, 1.567, 18.584], [0.917, 6.436, 12.431], [7.52, 4.205, 20.92], [10.361, 8.373, 15.994], [5.811, 9.53, 17.258], [0.396, 5.226, 16.878], [7.52, 7.986, 22.298], [0.525, 6.739, 20.717], [4.02, 4.211, 20.929], [5.771, 5.321, 21.203], [4.018, 7.989, 22.304], [7.494, 8.34, 17.042], [5.77, 0.077, 21.211], [0.52, 4.21, 20.929], [9.27, 1.44, 22.691], [9.163, 5.569, 19.14], [2.269, 1.445, 22.698], [4.02, 2.741, 22.322], [5.77, 1.442, 22.689], [0.351, 6.536, 18.582], [7.501, 6.985, 18.634], [2.363, 0.399, 19.076], [2.27, 9.137, 22.735], [2.27, 3.889, 22.742], [2.086, 2.861, 18.624], [2.844, 4.489, 15.088], [9.266, 3.885, 22.74], [0.523, 9.464, 20.919], [4.012, 1.492, 20.736], [5.804, 0.303, 19.049], [2.268, 6.694, 22.682], [4.387, 0.688, 17.008], [7.518, 1.487, 20.734], [0.537, 0.032, 17.091], [8.991, 7.66, 13.054], [2.156, 7.49, 15.04], [1.832, 7.944, 18.156], [5.654, 4.398, 17.504], [4.046, 5.785, 17.045], [4.008, 6.74, 20.718], [9.222, 9.46, 17.27], [0.522, 7.987, 22.303], [5.772, 9.133, 22.73], [2.27, 0.083, 21.216], [7.52, 9.46, 20.912], [2.231, 5.556, 18.969], [9.325, 0.364, 19.071], [4.018, 9.464, 20.919], [1.92, 8.983, 16.331], [0.52, 2.74, 22.323], [3.982, 1.726, 18.644], [9.271, 6.69, 22.671], [0.675, 1.42, 18.508], [9.27, 5.321, 21.203], [2.27, 5.327, 21.207], [3.813, 7.166, 18.525], [7.588, 0.331, 17.049], [5.773, 3.887, 22.741], [5.759, 5.57, 19.123], [9.405, 8.045, 18.668], [5.768, 6.693, 22.669], [0.522, 1.492, 20.736], [7.52, 2.738, 22.319], [6.074, 2.83, 18.632], [7.339, 5.667, 17.121], [9.269, 9.13, 22.728], [1.112, 2.753, 16.189], [9.812, 3.602, 15.908], [9.272, 0.077, 21.212], [2.683, 0.072, 15.169], [7.518, 6.734, 20.715], [2.324, 4.317, 17.13], [9.544, 8.017, 10.31], [5.432, 9.908, 15.207], [6.505, 4.038, 15.586], [7.385, 8.647, 11.049], [4.045, 3.228, 17.242], [4.014, 6.338, 14.727], [10.469, 6.82, 14.328], [2.307, 2.617, 14.2], [6.362, 2.745, 13.695], [9.19, 2.644, 17.594]]}, "structure_after_r2SCAN": {"cell_angstrom": [10.5, 10.5, 28.0], "elements": "O O Si Si Si Si O Si O O O Si O O O O O O O O Si Si Si Si O O O O O O O Si O O O O O O Si O Si O O O Si Si Si Si O O Si Si Si O O O Si O O O O O O Si Si Si O O O O O O Hf O O O Hf O Hf O O Hf Hf O Hf O O O O Hf O Hf Hf O O O O O O O O O O O O O O O O Hf O O Hf Hf O Hf O O O O Hf Hf Hf O Hf Hf Hf Hf O O O O O O Hf O O O O Hf Hf O O Hf O O O O O Y Y Y Y O", "tags": "0100001111100111010100100100001000100110110110111110111110110001001100001121112222212221222111221122212121111112122221121212122112112221121121211111111111", "positions_angstrom": [[1.488, 1.186, 7.058], [3.665, 1.597, 9.819], [5.208, 3.607, 6.402], [2.001, 6.512, 8.623], [0.108, 1.765, 7.752], [2.524, 10.424, 6.832], [1.299, 10.247, 10.75], [7.234, 5.529, 15.106], [4.498, 1.909, 14.291], [5.542, 1.812, 11.676], [8.71, 2.376, 14.1], [10.142, 4.735, 8.052], [2.964, 9.984, 8.351], [6.198, 6.589, 14.574], [4.096, 9.695, 10.541], [4.021, 8.454, 16.541], [0.076, 7.246, 5.258], [8.096, 5.978, 11.267], [6.92, 10.474, 6.27], [3.053, 0.833, 12.246], [5.449, 0.636, 6.604], [6.545, 5.991, 6.543], [4.273, 4.758, 11.727], [3.738, 6.014, 6.267], [5.057, 3.62, 8.018], [8.614, 3.486, 11.787], [7.717, 6.801, 5.788], [5.443, 2.107, 5.925], [2.614, 6.814, 5.434], [1.752, 9.341, 5.9], [2.302, 7.093, 10.076], [5.653, 4.68, 9.081], [9.348, 0.839, 7.243], [1.266, 7.563, 7.626], [10.546, 1.691, 12.044], [9.539, 5.99, 7.232], [3.376, 6.123, 7.852], [3.46, 6.087, 12.259], [8.212, 4.537, 10.58], [9.103, 8.836, 6.373], [2.728, 9.911, 11.453], [0.282, 1.754, 9.361], [10.342, 3.314, 7.272], [5.74, 8.078, 18.354], [9.66, 2.819, 12.843], [9.23, 7.217, 6.187], [4.003, 1.906, 11.37], [4.304, 0.458, 14.993], [4.522, 5.082, 10.159], [9.236, 4.449, 9.356], [0.08, 0.807, 10.657], [4.172, 0.146, 9.229], [2.186, 7.02, 11.687], [0.282, 3.67, 13.659], [6.801, 4.006, 10.013], [8.769, 5.234, 14.66], [8.578, 7.501, 11.582], [7.96, 9.428, 8.467], [9.142, 0.116, 10.489], [2.55, 8.528, 12.244], [6.523, 4.466, 5.976], [3.907, 4.44, 5.839], [3.986, 0.092, 6.084], [8.488, 9.218, 9.982], [1.427, 7.761, 6.01], [8.323, 10.082, 7.041], [5.48, 4.541, 12.723], [3.323, 3.366, 11.832], [5.176, 6.732, 6.076], [1.083, 5.178, 8.663], [6.45, 5.825, 8.194], [5.37, 0.556, 8.224], [7.622, 1.559, 18.202], [0.89, 6.38, 12.281], [7.549, 4.212, 20.489], [10.502, 7.959, 16.248], [5.89, 9.499, 16.829], [0.416, 5.22, 16.451], [7.55, 7.993, 21.868], [0.554, 6.746, 20.286], [4.049, 4.218, 20.498], [5.8, 5.328, 20.772], [4.047, 7.996, 21.873], [7.588, 8.298, 16.633], [5.8, 0.084, 20.78], [0.549, 4.217, 20.498], [9.299, 1.447, 22.26], [9.244, 5.626, 18.675], [2.298, 1.452, 22.268], [4.049, 2.748, 21.892], [5.799, 1.449, 22.258], [0.346, 6.724, 18.078], [7.536, 6.973, 18.239], [2.382, 0.386, 18.572], [2.299, 9.144, 22.304], [2.299, 3.896, 22.311], [2.146, 2.869, 18.351], [2.778, 4.509, 14.809], [9.296, 3.892, 22.31], [0.552, 9.471, 20.488], [4.042, 1.498, 20.305], [5.848, 0.286, 18.644], [2.298, 6.701, 22.251], [4.497, 0.646, 16.626], [7.548, 1.494, 20.303], [0.511, -0.023, 16.633], [9.091, 7.722, 13.063], [2.118, 7.533, 14.803], [2.02, 8.045, 17.994], [5.645, 4.368, 17.114], [4.06, 5.739, 16.715], [4.037, 6.747, 20.287], [9.243, 9.449, 17.039], [0.551, 7.994, 21.872], [5.801, 9.14, 22.3], [2.299, 0.09, 20.785], [7.549, 9.467, 20.481], [2.207, 5.592, 18.546], [9.37, 0.392, 18.646], [4.048, 9.471, 20.488], [2.009, 8.986, 16.137], [0.549, 2.747, 21.892], [4.017, 1.707, 18.234], [9.3, 6.697, 22.24], [0.726, 1.459, 18.025], [9.299, 5.328, 20.772], [2.299, 5.334, 20.776], [3.903, 7.153, 18.178], [7.617, 0.305, 16.671], [5.802, 3.894, 22.31], [5.759, 5.589, 18.707], [9.322, 8.15, 18.53], [5.797, 6.7, 22.238], [0.551, 1.499, 20.305], [7.549, 2.745, 21.888], [6.061, 2.821, 18.248], [7.357, 5.618, 16.754], [9.298, 9.137, 22.298], [1.069, 2.652, 16.048], [9.793, 3.612, 15.668], [9.301, 0.084, 20.781], [2.717, 0.076, 14.9], [7.548, 6.74, 20.284], [2.327, 4.32, 16.866], [9.561, 8.0, 10.293], [5.474, 9.886, 14.781], [6.484, 4.022, 15.23], [7.418, 8.614, 11.065], [4.03, 3.19, 16.836], [4.01, 6.418, 14.538], [10.55, 6.674, 14.236], [2.312, 2.577, 14.022], [6.417, 2.683, 13.41], [9.135, 2.69, 17.308]]}, "run_times": ["melt and quench of 2 cells with the learned potential PET-MAD, 64 runs (154 atoms): 2,004 to 4,438 s each on 4 vCPUs (AMD EPYC, Intel Xeon).", "r²SCAN relaxation, 128 runs (154 atoms): 98 to 738 s each on 16 vCPUs (AMD EPYC, Intel Xeon).", "HSE06 single point, 4 runs (154 atoms): 364 to 607 s each on 16 vCPUs (AMD EPYC)."]}